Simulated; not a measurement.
{"formula": "CaYPt4In2", "space_group": "P-6m2", "property": "orbital make-up of the electronic states", "method": {"name": "r²SCAN, with Löwdin's projections of the states", "program": "our DFT code", "known_error": "In our tests on 61 crystals, our DFT code and VASP agreed within 0.05 eV on a centre and 1 point on a share nine times in ten, but another choice of orbitals often changes a share by 10 to 60% of itself, and typically moves a centre by 0.1 eV, or by 0.3 for an early metal's d and 0.7 for a metal's p."}, "notes": ["Our DFT code projects the states on free atoms' orbitals, made orthogonal by Löwdin's method, and our own script averages over energy, so counts and shares are approximate.", "A shell's centre is the mean energy of the middle 80% of its filled states, over all its element's atoms, and its marks are the means around their 10% and 90% points. Its count includes its share of the bonds, so a formally empty shell has one too.", "Energies are from the Fermi level, and states are counted down to −12 eV, or −17 for Y 4d, In 5s and In 5p. A shell may have gaps between its marks, so its centre is a mean and needn't be a level. Weight in a distant band can pull a mark far out, and the centre too.", "Densities of states are of both spins, and are converged to about 5%, except beside narrow peaks and in dips. Those at the Fermi level are averaged over about 0.1 eV, so beside a steep edge they take in its tail.", "The rest of the states lies in shells that aren't named, such as most elements' outer s, or in no orbital, as between the atoms. Most metals' empty p shells aren't projected on, so their neighbours' counts and shares take in part of that weight.", "The empty d shell of Ca is projected on for the shares, and not for the counts.", "The d shells of Ca and Y are wide enough to take in part of the neighbours' states, so their weight in the filled states and at the Fermi level can be too high.", "These states are calculated without spin–orbit coupling, which would split In 5p and Pt 5d."], "structure": {"cell": {"a": 4.556, "c": 9.028}, "sites": [["Ca", "1a", 0, 0, 0], ["Y", "1d", "1/3", "2/3", 0.5], ["Pt", "2g", 0, 0, 0.3427], ["Pt", "2h", "1/3", "2/3", 0.1649], ["In", "2i", "2/3", "1/3", 0.2448]], "relaxed_in": "r²SCAN", "starting_structure": "a calculated one from the Open Quantum Materials Database"}, "values": {"filled_shells": {"Y 4d": {"electrons_per_atom": 2.0, "centre_eV": -2.96, "lower_mark_eV": -5.9, "upper_mark_eV": -0.5}, "Pt 5d": {"electrons_per_atom": 9.1, "centre_eV": -3.07, "lower_mark_eV": -4.6, "upper_mark_eV": -1.5}, "In 5s": {"electrons_per_atom": 1.3, "centre_eV": -6.08, "lower_mark_eV": -8.1, "upper_mark_eV": -1.2}, "In 5p": {"electrons_per_atom": 2.1, "centre_eV": -3.49, "lower_mark_eV": -5.9, "upper_mark_eV": -0.5}}, "states_at_the_fermi_level_per_eV_per_atom": 0.37, "mean_states_per_eV_per_atom_in_ranges_from_the_fermi_level": {"−1.5 to 0 eV": 0.52, "−0.3 to 0 eV": 0.36, "0 to 0.3 eV": 0.47, "0 to 1.5 eV": 0.37}, "shares_at_the_fermi_level_percent": {"In 5p": 30, "Pt 5d": 24, "Y 4d": 15, "Ca 3d": 8, "In 5s": 4, "the rest": 19}, "states_at_the_fermi_level_per_eV_per_atom_of_its_element": {"Ca 3d": 0.24, "Y 4d": 0.43, "Pt 5d": 0.18, "In 5s": 0.066, "In 5p": 0.45}}, "ground_state": {"method": "r²SCAN", "program": "our DFT code", "energy_above_hull_meV_per_atom": 40, "magnetic_order": "none"}, "notes_on_the_results": {"notes": ["Within 1.5 eV of the Fermi level the density of states, per eV and atom and averaged over about 0.1 eV, is highest (1.29) at the lower end of that range. Within 1.5 eV of the Fermi level it is lowest (0.17) at +1.20 eV."]}, "run_times": {"this_property": ["Our DFT code, r²SCAN single point with density of states, 2 runs (8 atoms, 324 k-points, 2,312-point k-mesh for the density of states): 66 to 71 s each on 4 vCPUs (AMD EPYC).", "Of these, the runs added for the analysis of the shells (methods run: r²SCAN) used 4.7 vCPU-minutes.", "Of these, the runs added for the analysis of the Fermi level (methods run: r²SCAN) used 4.4 vCPU-minutes.", "A calculation may also rest on runs that weren't added for it."]}}